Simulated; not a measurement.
{"formula": "Co3Pd2Ga8", "space_group": "Cmmm", "property": "relaxed structure and formation energy", "method": {"name": "r²SCAN", "program": "dft", "known_error": "On magnetic metals in our tests, it missed measured formation enthalpies by 0.08 eV per atom and volumes by 2% on average. Its competing phases and elements may have used any of our builds. Put on one zero, their energies agreed within 0.13 meV per atom in nine of ten, but about one magnetic run in fifty ended in another state."}, "notes": ["A learned potential took the relaxation's first steps, and DFT finished it. No distortion of lower symmetry was looked for, except any that an order of spins or orbitals brings, so the crystal may be unstable against one.", "The hull is built from a list of measured and predicted phases of these elements, in the same method. Most of those were relaxed by a learned potential and then loosely by DFT, which in a few left the potential's cell as it was.", "In our tests the cohesive energies of 22 transition metals missed by 0.4 eV per atom on average, and a compound carries its elements' errors in proportion.", "The states at the Fermi level are averaged over about 0.1 eV.", "A label such as Co1 counts that element's sites, in the structure's order.", "Our list of phases has no other structure of this formula, so none was compared.", "r²SCAN puts the magnetic metals Cr, Fe and Co too low in energy beside many of their compounds, so one that has been made can seem unstable, most of all where that element is among its competing phases. In our tests, the formation energies of CoSb, Co₂P, Zr₂Co, HfCo₂, FeGe, FeSi and Cr₃Si lay about 0.1 to 0.2 eV per atom above measured ones, but those of Pt's alloys with Cr or Fe (CrPt₃, FePt, FePt₃ and Fe₃Pt) lay about as far below."], "caution": "Some of these results are doubtful; see the notes after them.", "structure": {"cell": {"a": 8.035, "b": 11.83, "c": 4.043}, "sites": [["Co", "2a", 0, 0, 0], ["Co", "4h", 0.2406, 0, 0.5], ["Pd", "4i", 0, 0.2458, 0], ["Ga", "4j", 0, 0.1209, 0.5], ["Ga", "4j", 0, 0.3884, 0.5], ["Ga", "8p", 0.2378, 0.3857, 0]], "relaxed_in": "r²SCAN", "before_relaxation": {"source": "a calculated one from the Alexandria database", "space_group": "Cmmm", "cell": {"a": 8.121, "b": 11.957, "c": 4.096}, "sites": [["Co", "2a", 0, 0, 0], ["Co", "4h", 0.241, 0, 0.5], ["Pd", "4i", 0, 0.2467, 0], ["Ga", "4j", 0, 0.1216, 0.5], ["Ga", "4j", 0, 0.3882, 0.5], ["Ga", "8p", 0.2385, 0.3856, 0]]}}, "values": {"formation_energy_eV_per_atom": -0.29, "energy_above_hull_meV_per_atom": 53, "cohesive_energy_eV_per_atom": 3.76, "band_gap_eV": 0.0, "states_at_fermi_level_per_eV_per_atom": 0.28, "unenhanced_sommerfeld_coefficient_mJ_per_K2_per_mol_of_atoms": 0.65, "density_g_per_cm3": 8.19, "volume_Å3_per_atom": 14.78, "magnetic_order": "ferrimagnetic", "kind_of_order_is_decided_in_this_method": false, "net_moment_μB_per_formula_unit": 0.09, "dimensions_of_bonding": 3, "is_polar": false, "nearest_neighbours_Å": {"Co–Ga": 2.41, "Pd–Ga": 2.5}, "neighbours": {"Co1": "8 Ga (4 at 2.48 and 4 at 2.50 Å), 4 Co at 2.80 Å and 2 Pd at 2.91 Å", "Co2": "8 Ga (2 at 2.41, 4 at 2.44 and 2 at 2.47 Å) and 2 Co at 2.80 Å", "Pd": "8 Ga at 2.50 to 2.63 Å and 1 Co at 2.91 Å", "Ga1": "4 Co (2 at 2.41 and 2 at 2.48 Å), 2 Pd at 2.50 Å and 6 Ga (1 at 2.86, 4 at 2.92 and 1 at 3.16 Å)", "Ga2": "2 Co at 2.47 Å, 2 Pd at 2.63 Å and 6 Ga (1 at 2.64, 4 at 2.78 and 1 at 3.16 Å)", "Ga3": "3 Co (2 at 2.44 and 1 at 2.50 Å), 2 Pd at 2.53 and 2.62 Å and 5 Ga (1 at 2.70, 2 at 2.78 and 2 at 2.92 Å)"}, "lowest_mixture_of_other_formulas": [{"formula": "CoGa2", "space_group": "P4/mmm", "share_of_atoms": 0.692, "formation_energy_eV_per_atom": -0.204, "structure_is_by_analogy": true}, {"formula": "PdGa", "space_group": "P2_13", "share_of_atoms": 0.308, "formation_energy_eV_per_atom": -0.656, "structure_is_from": "the Materials Project"}], "energy_above_that_mixture_meV_per_atom": 53}, "notes_on_the_results": {"notes": ["Another order lies about as low in the rougher runs, and the net moment is small, so the kind of order isn't decided.", "The formation energy is relative to ferromagnetic fcc Co (lower in r²SCAN than its usual form), fcc Pd (ferromagnetic in r²SCAN, unlike the real metal; the moments lower that metal by about 10 meV per Pd atom) and α-Ga.", "DFT often gives a metal weak moments that the real one lacks, so this one's may not be real."]}, "run_times": {"relaxation_and_ground_state": ["The learned potential PET-OMat, first guess at the structure, which DFT may not use (13 atoms): 8 s on 4 vCPUs (AMD EPYC).", "r²SCAN single point, 5 runs (13 atoms): from 11 s (180 k-points, light settings) to 66 s (180 k-points, spin-polarised, light settings) on 4 vCPUs, summing to 2.7 min.", "r²SCAN single point, 14 runs: from 9 s (13 atoms, 216 k-points, spin-polarised, light settings) to 1.9 min (26 atoms, 90 k-points, spin-polarised, light settings) on 16 vCPUs, summing to 9.5 min.", "r²SCAN relaxation, 2 runs (13 atoms, 180 k-points, spin-polarised, 7 steps): 31 to 37 s each on 16 vCPUs.", "r²SCAN single point, 2 runs (26 atoms, 128 k-points, spin-polarised, light settings): 1.9 to 2.5 min each on 16 vCPUs (AMD EPYC).", "r²SCAN single point with band energies (13 atoms, 432 k-points, bands at 185 k-points, spin-polarised): 81 s on 16 vCPUs (Intel Xeon).", "Together these used 4.6 vCPU-hours."]}}